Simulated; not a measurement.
{"title": "Ti dissolved in PtAl₂", "series": ["Guests in PtAl₂, on the Al site", "Guests in PtAl₂, on the Pt site", "Ti in intermetallic compounds, on a host atom's site"], "method": "Plane-wave PAW DFT in our DFT code, in a neutral periodic cell of the ideal crystal, of fixed size, at 0 K, with no zero-point energy or spin–orbit coupling. The learned potential PET-OMat-S 1.0 proposed starting structures, and gives none of the values. r²SCAN relaxed them with quicker settings: a 2×2×2 k-mesh, a smearing of 0.2 eV, coarser grids, larger cores for a host's late metals, and plane waves that fade out around 390 eV. r²SCAN's energies are single points at those structures, on a 6×6×6 mesh (interpolated from a coarser one) with that cutoff at 570 eV and a search for lower electronic and magnetic states, and are extrapolated from a smearing of 0.1 eV to none. PBEsol, RPBE and optB86b-vdW gave single points on the coarse mesh, with spin only where r²SCAN has moments and with those structures stretched to each one's own lattice, and take r²SCAN's correction for the mesh.", "definitions": "A solution energy is that of putting one guest atom in the crystal, and is positive where that costs energy. The guest comes from hexagonal close-packed Ti. A removed host atom goes to a reservoir at either of two limits. Each is where the host meets that pure element (face-centred cubic Pt; face-centred cubic Al) or, if that comes first, where the other element's vacancies cost nothing. Each method has its own limits, which are named as in r²SCAN. These are outer bounds, which ignore antisites, the host's other compounds and any that the guest would form. A relaxation volume is by how much the defect would swell a free crystal, from the cell's pressure. The strain energy is roughly what that swelling would take off the solution energy, and hasn't been taken off. A route's highest saddle includes the making of any vacancy, and so is its activation energy in equilibrium, along its easiest direction. Routes and sites that aren't listed aren't compared, and may be lower.", "known_errors": "These solution energies haven't been checked against measurements. In compounds, activation energies were on average 51% off the measured ones, and 9 of 10 were too high. That misses our mark for the values. In tests, a final mesh 1.6 times as dense moved 9 solution energies by 0.03 eV on average (0.9% of their size, and 0.06 eV at most). Cells of twice the size moved 15 solution energies by 0.05 eV on average (1.4% of their size, and 0.19 eV at most). VASP in our DFT code's place moved 9 solution energies by 0.01 eV on average (0.3% of their size, and 0.03 eV at most).", "host": {"name": "PtAl₂", "structure": "fluorite", "space_group": "Fm-3m (225)", "r²SCAN lattice constants, Å": [5.906, 5.906, 5.906], "r²SCAN bulk modulus, GPa": 141, "supercell": "96 sites, at least 11.81 Å from their images", "formation energy, eV per atom": {"r²SCAN": -0.97, "PBEsol": -0.87, "RPBE": -0.88, "optB86b-vdW": -0.88}, "r²SCAN mean Bader charges, e": {"Pt": -4.03, "Al": 2.02}, "r²SCAN chemical potentials, in eV from the pure elements'": {"Pt-rich": {"Pt": 0.0, "Al": -1.45}, "Al-rich": {"Pt": -2.9, "Al": 0.0}}}, "sites": {"on the Pt site": {"solution energy, eV": {"against pure Pt": {"r²SCAN": 4.6, "PBEsol": 4.35, "RPBE": 4.21, "optB86b-vdW": 4.27}, "Pt-rich": {"r²SCAN": 4.6, "PBEsol": 4.35, "RPBE": 4.21, "optB86b-vdW": 4.27}, "Al-rich": {"r²SCAN": 1.7, "PBEsol": 1.75, "RPBE": 1.57, "optB86b-vdW": 1.62}}, "agreement": "r²SCAN, PBEsol, RPBE and optB86b-vdW put its value against pure Pt from 4.21 to 4.60 eV, a spread of 8% of r²SCAN's value.", "in r²SCAN": {"guest's nearest atoms' distances, Å": {"Al": [2.64, 2.64, 2.64, 2.64, 2.82, 2.82, 2.82, 2.82]}, "guest's Bader charge, e": 0.51, "guest's Bader volume, Å³": 15.8, "guest's moment, μB": 0.0, "relaxation volume, Å³": 5.9, "those distances in the perfect crystal, Å": {"Al": [2.56, 2.56, 2.56, 2.56, 2.56, 2.56, 2.56, 2.56]}, "guest's distance from the site, Å": 0.69, "largest move of a host atom, Å": 0.41, "strain energy of the fixed cell, eV": 0.01, "atoms around the guest (x y z from it, Å)": "Al -1.75 -1.75 0.91; Al -1.75 1.76 0.91; Al 1.76 -1.75 0.91; Al 1.75 1.75 0.91; Al -1.41 -1.41 -1.99; Al 1.41 -1.41 -1.99; Al 1.41 1.41 -1.99; Al -1.41 1.41 -1.99"}}, "on the Al site": {"solution energy, eV": {"against pure Al": {"r²SCAN": 0.45, "PBEsol": 0.51, "RPBE": 0.46, "optB86b-vdW": 0.51}, "Pt-rich": {"r²SCAN": -1.0, "PBEsol": -0.79, "RPBE": -0.86, "optB86b-vdW": -0.81}, "Al-rich": {"r²SCAN": 0.45, "PBEsol": 0.51, "RPBE": 0.46, "optB86b-vdW": 0.51}}, "agreement": "r²SCAN, PBEsol, RPBE and optB86b-vdW put its value against pure Al from 0.45 to 0.51 eV, a spread of 13% of r²SCAN's value.", "in r²SCAN": {"guest's nearest atoms' distances, Å": {"Pt": [2.55, 2.55, 2.55, 2.55], "Al": [2.99, 2.99, 2.99, 2.99, 2.99, 2.99]}, "guest's Bader charge, e": 1.53, "guest's Bader volume, Å³": 10.6, "guest's moment, μB": 0.0, "relaxation volume, Å³": 2.7, "those distances in the perfect crystal, Å": {"Pt": [2.56, 2.56, 2.56, 2.56], "Al": [2.95, 2.95, 2.95, 2.95, 2.95, 2.95]}, "guest's distance from the site, Å": 0.0, "largest move of a host atom, Å": 0.04, "strain energy of the fixed cell, eV": 0.0, "atoms around the guest (x y z from it, Å)": "Pt 1.47 1.47 1.48; Pt 1.48 -1.47 -1.47; Pt -1.48 -1.47 1.48; Pt -1.47 1.48 -1.47; Al 0.00 -2.99 0.00; Al 0.00 0.00 -2.99; Al 2.99 0.00 0.00; Al -2.99 0.00 0.00; Al 0.00 0.00 2.99; Al 0.00 2.99 0.00"}}}, "compared": {"Pt-rich": {"lowest of these sites": {"r²SCAN": "Al site", "PBEsol": "Al site", "RPBE": "Al site", "optB86b-vdW": "Al site"}, "each route's highest saddle over the guest on its lowest site, eV": {"by Al vacancies": {"r²SCAN": 2.07, "PBEsol": 2.2, "RPBE": 1.75, "optB86b-vdW": 1.99}}}, "Al-rich": {"lowest of these sites": {"r²SCAN": "Al site", "PBEsol": "Al site", "RPBE": "Al site", "optB86b-vdW": "Al site"}, "each route's highest saddle over the guest on its lowest site, eV": {"by Al vacancies": {"r²SCAN": 3.52, "PBEsol": 3.49, "RPBE": 3.07, "optB86b-vdW": 3.31}}}}, "run_times": ["r²SCAN relaxation of the perfect supercell, in our DFT code (96 atoms): 54 s on 16 vCPUs (Intel Xeon).", "r²SCAN single points at the full cutoff, on the fine mesh with a search for lower electronic states, and on the coarse mesh, in our DFT code, 3 runs (96 atoms): 28 to 36 s each on one H100.", "single points in PBEsol, RPBE, optB86b-vdW, in our DFT code, 3 runs (96 atoms): 10 to 12 s each on one H100.", "relaxations of a reference crystal or molecule in each functional, in our DFT code, 8 runs (1 to 3 atoms): 6 to 19 s each on 8 vCPUs (AMD EPYC).", "a search for single sites' forms with the learned potential PET-OMat-S 1.0, which only proposes structures, 2 runs (96 atoms): 50 to 106 s each on 4 vCPUs (AMD EPYC).", "r²SCAN relaxations of one site, in our DFT code, 2 runs (96 atoms): 90 to 915 s each on 8 vCPUs (AMD EPYC 9755)."]}